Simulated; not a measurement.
{"formula": "IrI2Br", "space_group": "C2/m", "property": "effective masses", "method": {"name": "r²SCAN+rVV10 without spin–orbit coupling or phonons, as the bare bands' conductivity masses, averaged over each edge's carriers at 300 K", "program": "The DFT code and BoltzTraP2 26.3.1", "known_error": "In our tests against HSE06 with spin–orbit coupling, r²SCAN's mean masses were 8% off for the electrons of 12 semiconductors and 13% off for the holes of nine, which were mostly too light."}, "notes": ["The layers lie in the ab plane.", "A carrier's mass is the harmonic mean over directions.", "The distance to the next band is the least at one k-point, among the states within 0.1 eV of the edge.", "Spin–orbit coupling on its heavy atoms can change the masses markedly.", "Coordinates of k are in the reciprocal axes of the conventional cell.", "The remaining notes are on the crystal's structure and ground state.", "In our tests on compounds of Rh, Ir, Pd, Pt or Au with oxygen or a halogen, the gap in r²SCAN+rVV10 was typically 30 to 50% narrower than HSE06's, which may itself be too wide."], "structure": {"cell": {"a": 6.757, "b": 11.421, "c": 6.744, "beta": 108.28}, "sites": [["Ir", "4g", 0, 0.1641, 0], ["I", "8j", 0.2455, 0.3255, 0.2317], ["Br", "4i", 0.21, 0, 0.2211]], "relaxed_in": "r²SCAN+rVV10", "starting_structure": "a calculated one from the Open Quantum Materials Database"}, "values": {"electron_mass_mₑ": 0.98, "electron_masses_by_direction_mₑ": {"along [101]": 0.58, "along b": 1.0, "along [10−1]": 2.8}, "electron_mass_within_layers_mₑ": 1.1, "electron_density_of_states_mass_mₑ": 1.6, "effective_density_of_conduction_states_at_300_K_per_cm3": 5.2e+19, "conduction_bottom_at": "near k = (0.11, 1, 0.39)", "distance_to_the_next_conduction_band_eV": 0.26, "hole_mass_mₑ": 2.2, "hole_masses_by_direction_mₑ": {"at 9° from a": 1.8, "along b": 1.9, "at 9° from the normal to the ab plane": 3.4}, "hole_mass_within_layers_mₑ": 1.9, "hole_density_of_states_mass_mₑ": 3.3, "effective_density_of_valence_states_at_300_K_per_cm3": 1.5e+20, "valence_top_at": "zone-boundary point k = (0.5, 0.5, 0)", "distance_to_the_next_valence_band_eV": 0.31}, "ground_state": {"method": "r²SCAN+rVV10", "program": "dft", "energy_above_hull_meV_per_atom": 7, "magnetic_order": "none"}, "run_times": {"this_property": ["r²SCAN+rVV10 single point with band energies, 2 runs (8 atoms, 36 k-points): 11 s (bands at 1 k-point) and 23 s (bands at 67 k-points) on 4 vCPUs (Intel Xeon).", "r²SCAN+rVV10 single point with band energies, 4 runs (8 atoms, 36 k-points): from 17 s (bands at 264 k-points) to 30 s (bands at 320 k-points) on 16 vCPUs (Intel Xeon), summing to 91 s.", "BoltzTraP2, band interpolation and Boltzmann transport (8 atoms, 6 bands, 578 irreducible k-points): 7 s on 4 vCPUs (Intel Xeon).", "Together these used 27 vCPU-minutes."]}}